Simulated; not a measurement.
{"formula": "CoPd2Se2", "space_group": "Ibam", "property": "magnetic ground state among collinear orders", "method": {"name": "r²SCAN", "program": "dft", "known_error": "On metals of V to Ni other than oxides and halides in our tests, it told rightly whether a magnet has a net moment or is an antiferromagnet in 82 of 96, made strong magnets' net moments 14% too large on average, and gave moments to 13 of 22 that have no magnetic order."}, "notes": ["The moments are spins alone, and a site's is that within a sphere whose radius is about 0.4 of its atom's shortest bond.", "r²SCAN can give a metal moments that are too large, or that the real one lacks, and can choose the wrong order.", "r²SCAN puts the magnetic metals Cr, Fe and Co too low in energy beside many of their compounds, so this crystal's energy above the hull may be too high."], "caution": "Some of these results are doubtful; see the notes after them.", "values": {"magnetic_order": "antiferromagnetic", "kind_of_order_is_decided_in_this_method": true, "net_moment_μB_per_formula_unit": 0.0, "site_moments_μB": {"Co": [1.02, -1.02]}, "list_of_orders": [{"order": "the ground state's order (spins opposed in half of the Co–Co pairs at 2.50 Å, all at 6.04 Å and half at 6.12 Å)", "energy_meV_per_magnetic_atom": -19.7}, {"order": "spins opposed in all of the Co–Co pairs at 2.50 Å, all at 6.04 Å and half at 6.12 Å", "energy_meV_per_magnetic_atom": -5.8}, {"order": "spins opposed in all of the Co–Co pairs at 2.50 Å, none at 6.04 Å and none at 6.12 Å", "energy_meV_per_magnetic_atom": -3.3}, {"order": "parallel spins", "energy_meV_per_magnetic_atom": 0}]}, "structure": {"cell": {"a": 6.035, "b": 10.614, "c": 5}, "sites": [["Co", "4a", 0, 0, 0.25], ["Pd", "8j", 0.122, 0.3868, 0], ["Se", "8j", 0.2121, 0.141, 0]], "relaxed_in": "r²SCAN", "starting_structure": "a calculated one from the Materials Project"}, "ground_state": {"method": "r²SCAN", "program": "dft", "energy_above_hull_meV_per_atom": 62}, "notes_on_the_results": {"notes": ["By their coarse meshes of k-points, the list's energies can be several meV off.", "Spins are opposed in half of the Co–Co pairs at 2.50 Å. The spins form (101) layers 1.9 Å apart, two up and two down.", "This is the lowest state found from 14 collinear starts. The list's distances and energies, per Co, are from rougher runs with fewer k-points, on the structure relaxed from parallel spins. With the two compared states relaxed and with the full k-points, this state lies 16.8 meV per Co below parallel spins. The list leaves out further states, from +7.9 up.", "By our own fit to the orders' energies, the couplings compete. So a non-collinear order, which this search leaves out, is likely to be lower.", "In its magnetic order, a distortion shifts atoms by up to 0.01 Å, which is averaged out in the structure that is given."]}}